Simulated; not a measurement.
{"formula": "NaCdVO4", "space_group": "Cmcm", "property": "Seebeck coefficient against doping and temperature", "of": {"carriers": "electrons"}, "method": {"name": "Boltzmann equation at a constant relaxation time, on r²SCAN's bands with spin–orbit coupling", "program": "The DFT code and BoltzTraP2 26.3.1", "known_error": "In our only tests with gaps over 1 eV in r²SCAN, on three oxides and TiCoSb, whose gaps reach 2.2 eV, it fell short of all 14 measured coefficients, typically by a third."}, "notes": ["BoltzTraP2 interpolated the bands from 70 k-points that symmetry leaves distinct, and misses further points near the edges by about 1 meV.", "Each mass is that of one parabolic band with as many electrons and the same conductivity or Seebeck coefficient.", "The values without an axis are for grains of all orientations side by side.", "While one sign of carrier conducts, the coefficient depends on how the relaxation time changes with energy, and not on its length. The second set of values has scattering in proportion to the density of states, which in doped crystals missed measurements by more, nearly always falling short, and sometimes had the wrong sign.", "Doping only moves the Fermi level in the static crystal's bands, which is crude at 10²¹ per cm³. Phonon drag and polarons are left out, and whether the crystal can be so doped or so heated isn't calculated.", "The remaining notes are on the crystal's structure and ground state.", "In a chromate or an alkali metal's vanadate, the gap in r²SCAN can be too wide, as four were by 15 to 23% in our tests."], "caution": "Some of these results are doubtful; see the notes after them.", "values": {"net_doping_per_cm3": [1e+18, 1e+19, 1e+20, 1e+21], "seebeck_coefficient_microvolt_per_K": {"300 K": [-688, -490, -300, -157], "600 K": [-814, -616, -419, -230], "900 K": [-852, -654, -456, -259]}, "seebeck_coefficient_with_scattering_by_density_of_states_microvolt_per_K": {"300 K": [-591, -394, -201, -43], "600 K": [-718, -520, -324, -143], "900 K": [-788, -590, -393, -203]}, "seebeck_coefficient_by_axis_microvolt_per_K": {"a": {"300 K": [-749, -552, -364, -226], "600 K": [-863, -664, -466, -270], "900 K": [-879, -680, -482, -282]}, "b": {"300 K": [-701, -504, -314, -170], "600 K": [-824, -625, -428, -238], "900 K": [-861, -662, -464, -267]}, "c": {"300 K": [-667, -469, -277, -121], "600 K": [-781, -583, -386, -198], "900 K": [-826, -628, -430, -234]}}, "conductivity_over_relaxation_time_1e18_per_ohm_m_s": {"300 K": [0.0076, 0.076, 0.73, 5.9], "600 K": [0.0047, 0.047, 0.47, 4.3], "900 K": [0.0035, 0.035, 0.35, 3.3]}, "conductivity_over_relaxation_time_by_axis_1e18_per_ohm_m_s": {"a": {"300 K": [0.0039, 0.039, 0.39, 4.1], "600 K": [0.0041, 0.041, 0.41, 4.1], "900 K": [0.0036, 0.036, 0.36, 3.5]}, "b": {"300 K": [0.0048, 0.048, 0.47, 4.0], "600 K": [0.0033, 0.033, 0.33, 3.0], "900 K": [0.0025, 0.025, 0.25, 2.4]}, "c": {"300 K": [0.014, 0.14, 1.3, 9.6], "600 K": [0.0069, 0.069, 0.68, 5.8], "900 K": [0.0044, 0.044, 0.44, 4.0]}}, "fermi_level_above_the_conduction_band_bottom_eV": {"300 K": [-0.14, -0.08, -0.02, 0.06], "600 K": [-0.36, -0.24, -0.12, 0.01], "900 K": [-0.6, -0.42, -0.25, -0.06]}, "conductivity_mass_in_electron_masses": {"300 K": [3.7, 3.7, 3.8, 4.8], "600 K": [5.9, 5.9, 6.0, 6.5], "900 K": [8.0, 8.0, 8.1, 8.5]}, "seebeck_mass_in_electron_masses": {"300 K": [4.5, 4.5, 4.7, 6.5], "600 K": [6.0, 6.0, 6.0, 6.2], "900 K": [5.4, 5.4, 5.4, 5.2]}, "highest_power_factor_over_relaxation_time_1e10_W_per_m_K2_s": {"300 K": 14, "600 K": 23, "900 K": 22}, "doping_at_that_power_factor_per_cm3": {"300 K": 1e+21, "600 K": 1e+21, "900 K": 1e+21}, "seebeck_coefficient_at_that_power_factor_microvolt_per_K": {"300 K": -157, "600 K": -230, "900 K": -259}, "gap_of_these_bands_eV": 3.56}, "structure": {"cell": {"a": 5.828, "b": 9.129, "c": 7.034}, "sites": [["Na", "4c", 0, 0.3174, 0.25], ["Cd", "4a", 0, 0, 0], ["V", "4c", 0, 0.6498, 0.25], ["O", "8f", 0, 0.2423, 0.5562], ["O", "8g", 0.242, 0.5373, 0.25]], "relaxed_in": "r²SCAN", "starting_structure": "a calculated one from the Materials Project"}, "ground_state": {"method": "r²SCAN", "program": "dft", "energy_above_hull_meV_per_atom": 0, "magnetic_order": "none"}, "notes_on_the_results": {"notes": ["The bands have a gap of 3.56 eV, against a gap of 3.56 eV without spin–orbit coupling.", "Within 0.3 eV of their bottom, the conduction bands have minima at the zone-boundary point k = (0, 1, 0) (one valley) and at a point near k = (0.69, 0, 0) (2 valleys, 0.10 eV higher). Here k is in the reciprocal axes of the conventional cell. Valleys with a barrier of under 15 meV between them count as one.", "The highest power factor is sought among the dopings of 10¹⁷ to 10²¹ per cm³ that give the coefficient the carriers' own sign, and leave the Fermi level within 0.5 eV of the gap. At 300, 600 and 900 K it is still rising at one of those limits.", "The remaining notes are on the crystal's structure and ground state.", "Learned potentials relaxed some other structures of this formula and put them higher, and DFT didn't calculate them, so one may still be lower."]}, "run_times": {"this_property": ["r²SCAN+SOC single point with band energies, 2 runs (14 atoms, 48 k-points): 12 s (bands at 46 k-points) and 14 s (bands at 52 k-points) on 16 vCPUs (AMD EPYC).", "BoltzTraP2, band interpolation and Boltzmann transport (14 atoms, 12 bands, 70 irreducible k-points): 4 s on 4 vCPUs (AMD EPYC).", "BoltzTraP2, band interpolation and search for valleys (14 atoms, 12 bands, 70 irreducible k-points): 2 s on 4 vCPUs (AMD EPYC).", "Together these used 7.3 vCPU-minutes."]}}